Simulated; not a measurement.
{"formula": "Ti7Cr6", "space_group": "C2/m", "property": "plasma frequency and Fermi velocity", "method": {"name": "r²SCAN", "program": "The DFT code and BoltzTraP2 26.3.1", "known_error": "In our tests on 28 metals, its plasma frequencies missed the measured ones by 13% in the median and were mostly too high, most of all in the magnets Fe and FeSn, at 1.7 and 2.6 times the measured."}, "notes": ["BoltzTraP2 interpolated the bands from 3345 irreducible k-points. The sums over the Fermi surface are at 300 K, without spin–orbit coupling. The plasma frequency is Drude's, unscreened. All electrons are taken to have one mean free path λ, which isn't calculated. Correlations that make electrons heavier are left out.", "These are the figures of the magnetic order that is given, and can change much with that order.", "The remaining notes are on the crystal's structure and ground state.", "r²SCAN puts the magnetic metals Cr, Fe and Co too low in energy beside many of their compounds, so one that has been made can seem unstable, most of all where that element is among its competing phases.", "A non-collinear magnetic order, of which none was calculated, may be lower.", "r²SCAN can give a metal moments that are too large, or that the real one lacks, and can choose the wrong order."], "values": {"plasma_frequency_eV": 1.35, "rms_fermi_velocity_1e5_m_per_s": 1.16, "resistivity_times_mean_free_path_1e-16_ohm_m2": 33.9, "lowest_plasma_frequency_eV": 0.9, "highest_plasma_frequency_eV": 1.58, "resistivity_times_mean_free_path_along_best_axis_1e-16_ohm_m2": 26.9, "resistivity_times_mean_free_path_along_worst_axis_1e-16_ohm_m2": 63.5}, "structure": {"cell": {"a": 8.281, "b": 5.192, "c": 9.76, "beta": 109.06}, "sites": [["Ti", "2a", 0, 0, 0], ["Ti", "4i", 0.1764, 0, 0.501], ["Ti", "4i", 0.3542, 0, 0.0546], ["Ti", "4i", 0.4513, 0, 0.3631], ["Cr", "4i", 0.0854, 0, 0.7703], ["Cr", "8j", 0.1644, 0.261, 0.2296]], "relaxed_in": "r²SCAN", "starting_structure": "a calculated one from the Open Quantum Materials Database"}, "ground_state": {"method": "r²SCAN", "program": "dft", "energy_above_hull_meV_per_atom": 153, "magnetic_order": "antiferromagnetic"}, "notes_on_the_results": {"notes": ["The plasma frequency is 1.58 eV along a, 1.48 along b and 0.90 normal to the ab plane, with a root mean square of 1.35. On their own k-mesh, these sums have 0.80 states per eV and atom at the Fermi level.", "The resistivity times λ is 26.9 × 10⁻¹⁶ Ω m² at 2° from a, 28.0 along b and 63.5 at 2° from the normal to the ab plane, with a harmonic mean of 33.9.", "The remaining notes are on the crystal's structure and ground state.", "The crystal's relaxation began in space group R-3m with 13 atoms in the primitive cell, and didn't keep that symmetry."]}, "run_times": {"this_property": ["r²SCAN single point with band energies, 28 runs (26 atoms, 256 k-points, spin-polarised): from 97 s (bands at 160 k-points) to 7.0 min (bands at 280 k-points) on 16 vCPUs, summing to 93 min.", "BoltzTraP2, band interpolation and Boltzmann transport, 4 runs (26 atoms, 44 bands): from 8 s (432 irreducible k-points) to 16 s (1,120 irreducible k-points) on 4 vCPUs (Intel Xeon), summing to 47 s.", "BoltzTraP2, band interpolation and Boltzmann transport (26 atoms, 44 bands, 3,345 irreducible k-points): 55 s on 32 vCPUs (AMD EPYC).", "Together these used 25 vCPU-hours."]}}